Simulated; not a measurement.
{"formula": "Rh4SnAs3", "space_group": "Imm2", "property": "Bader charges", "method": {"name": "r²SCAN, with Bader's analysis of the density", "program": "our DFT code", "known_error": "In our tests on over 100 crystals, our DFT code's and VASP's mean charges of an element differed by 0.01 e in the median, and by about 0.3 e at most, in perchlorates, where our DFT code's match a calculation with all the electrons."}, "notes": ["Sites are numbered by element in the order of the structure's list, and are given only where an element's atoms differ by 0.05 e or more.", "A Bader charge is not an oxidation state: in a salt it's usually smaller, and in an alloy it also counts how the atoms share the space.", "Our own script averages the atoms' charges, and gives any maximum of the density on a bond between two like atoms of a non-metal or metalloid to those atoms.", "Electrons between the atoms, as in an electride, count as an atom's unless the density has a maximum there.", "The values leave out spin–orbit coupling."], "caution": "The crystal's structure or ground state is in some doubt; see the notes after the results.", "values": {"mean_charges_e": {"Rh": -0.21, "Sn": 0.68, "As": 0.06}, "charges_of_unlike_sites_e": {"Rh1": -0.16, "Rh2": -0.27}, "mean_basin_volumes_Å3": {"Rh": 16.3, "Sn": 19.1, "As": 15.8}}, "structure": {"cell": {"a": 3.606, "b": 11.833, "c": 6.176}, "sites": [["Rh", "4d", 0, 0.1273, 0], ["Rh", "4d", 0, 0.3587, 0.0998], ["Sn", "2a", 0, 0, 0.39], ["As", "2b", 0, 0.5, 0.3734], ["As", "4d", 0, 0.2817, 0.7237]], "relaxed_in": "r²SCAN", "starting_structure": "a calculated one, made by putting other elements into a structure from the Materials Project or the Crystallography Open Database and relaxing it with the learned potential PET-OMat"}, "ground_state": {"method": "r²SCAN", "program": "our DFT code", "energy_above_hull_meV_per_atom": 49, "magnetic_order": "none"}, "notes_on_the_results": {"notes": ["The remaining notes are on the crystal's structure and ground state.", "Another structure of this formula, one from OQMD in space group Pm, lies 17 meV per atom below the crystal."]}, "run_times": {"this_property": ["Our DFT code, r²SCAN single point with Bader charges (8 atoms, 648 k-points): 60 s on 4 vCPUs (Intel Xeon)."]}}